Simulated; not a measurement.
{"formula": "PrCo2P2", "space_group": "I4/mmm", "property": "plasma frequency and Fermi velocity", "method": {"name": "r²SCAN", "program": "Our DFT code and BoltzTraP2 26.3.1", "known_error": "In our tests on 28 metals, its plasma frequencies missed the measured ones by 13% in the median and were mostly too high, most of all in the magnets Fe and FeSn, at 1.7 and 2.6 times the measured."}, "notes": ["BoltzTraP2 interpolated the bands from 264 irreducible k-points. The sums over the Fermi surface are at 300 K, without spin–orbit coupling. The plasma frequency is Drude's, unscreened. All electrons are taken to have one mean free path λ, which isn't calculated. Correlations that make electrons heavier are left out.", "These are the figures of the magnetic order that is given, and can change much with that order.", "The remaining notes are on the crystal's structure and ground state.", "Pr is calculated as trivalent, with its 4f electrons held in the core, so their moment and levels are left out. Its PAW file is pslibrary's, regenerated with an added f projector that was set by agreement with VASP.", "r²SCAN puts the magnetic metals Cr, Fe and Co too low in energy beside many of their compounds, so one that has been made can seem unstable, most of all where that element is among its competing phases.", "r²SCAN can give a metal moments that are too large, or that the real one lacks, and can choose the wrong order."], "caution": "The crystal's structure or ground state is in some doubt; see the notes after the results.", "values": {"plasma_frequency_eV": 4.42, "rms_fermi_velocity_1e5_m_per_s": 5.0, "resistivity_times_mean_free_path_1e-16_ohm_m2": 12.9, "lowest_plasma_frequency_eV": 4.26, "highest_plasma_frequency_eV": 4.73, "resistivity_times_mean_free_path_along_best_axis_1e-16_ohm_m2": 11.4, "resistivity_times_mean_free_path_along_worst_axis_1e-16_ohm_m2": 13.8, "spin_polarisation_of_current_percent": 21}, "structure": {"cell": {"a": 3.849, "c": 10.407}, "sites": [["Pr", "2a", 0, 0, 0], ["Co", "4d", 0, 0.5, 0.25], ["P", "4e", 0, 0, 0.3545]], "relaxed_in": "r²SCAN", "starting_structure": "a calculated one from the Materials Project"}, "ground_state": {"method": "r²SCAN", "program": "our DFT code", "energy_above_hull_meV_per_atom": 1, "magnetic_order_without_4f_moments": "ferromagnetic"}, "notes_on_the_results": {"notes": ["The plasma frequency is 4.26 eV in the ab plane and 4.73 along c, with a root mean square of 4.42.", "The resistivity times λ is 13.8 × 10⁻¹⁶ Ω m² in the ab plane and 11.4 along c, with a harmonic mean of 12.9.", "The mean plasma frequency is 3.45 eV for the majority spin and 2.77 eV for the minority spin, which add in squares. In these sums the two spins have 0.25 and 0.21 states per eV and atom, with root-mean-square velocities of 5.27 and 4.65 × 10⁵ m/s. With one relaxation time, the current's spin polarisation is 21%, in favour of the majority spin.", "The remaining notes are on the crystal's structure and ground state.", "Learned potentials relaxed some other structures of this formula and put them higher, and DFT didn't calculate them, so one may still be lower."]}, "run_times": {"this_property": ["Our DFT code, r²SCAN single point with band energies (5 atoms, 1,200 k-points, bands at 89 k-points, spin-polarised): 20 s on 4 vCPUs (AMD EPYC).", "Our DFT code, r²SCAN single point with band energies, 2 runs (5 atoms, 1,200 k-points, spin-polarised): 11 s (bands at 320 k-points) and 14 s (bands at 264 k-points) on 16 vCPUs (AMD EPYC).", "BoltzTraP2, band interpolation and Boltzmann transport, 2 runs (5 atoms, 8 bands): 5 s (89 irreducible k-points) and 6 s (264 irreducible k-points) on 4 vCPUs (AMD EPYC).", "Together these used 8.7 vCPU-minutes."]}}